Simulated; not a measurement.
{"formula": "InAsS3", "space_group": "Cmc2_1", "property": "band gap", "method": {"name": "HSE06, without phonons or spin–orbit coupling, but for the values that name the coupling", "program": "dft", "known_error": "In our tests on 150 semiconductors to which it gave 1 to 4 eV, HSE06 missed the measured gap by 0.3 eV on average, and was up to about 1 eV too narrow in ionic ones."}, "notes": ["HSE06's band edges were sought on its k-mesh, at points where the ground state's bands lie at or near their edges, and where its own levels pointed to a narrower gap. So a place that symmetry doesn't fix is usually taken from those bands, and is only rough.", "Coordinates of k are in the reciprocal axes of the conventional cell."], "structure": {"cell": {"a": 3.691, "b": 18.712, "c": 6.313}, "sites": [["In", "4a", 0, 0.164, 0], ["As", "4a", 0, 0.3546, 0.0009], ["S", "4a", 0, 0.0803, 0.3419], ["S", "4a", 0, 0.2505, 0.65], ["S", "4a", 0, 0.4136, 0.3225]], "relaxed_in": "r²SCAN+rVV10", "starting_structure": "a calculated one from the Alexandria database"}, "values": {"band_gap_eV": 1.5, "gap_type": "indirect", "valence_top_at": "near k = (0.2, 1, 0)", "conduction_bottom_at": "Γ", "least_direct_gap_eV": 2.09, "least_direct_gap_at": "Γ", "band_gap_with_spin_orbit_eV": 1.48}, "ground_state": {"method": "r²SCAN+rVV10", "program": "dft", "energy_above_hull_meV_per_atom": 40, "band_gap_eV": 1.12, "magnetic_order": "none"}, "notes_on_the_results": {"notes": ["The gap with spin–orbit coupling is HSE06's, less the 0.02 eV that the coupling takes from the gap in r²SCAN on this structure."]}, "run_times": {"this_property": ["HSE06 single point with band energies (10 atoms, 100 k-points, bands at 2 k-points): 80 s on 16 vCPUs (AMD EPYC).", "r²SCAN single point, 2 runs (10 atoms): 6 s (40 k-points) and 10 s (200 k-points) on 4 vCPUs (AMD EPYC).", "r²SCAN single point with band energies, 3 runs (10 atoms, 40 k-points): from 5 s (bands at 8 k-points) to 16 s (bands at 27 k-points) on 4 vCPUs (AMD EPYC), summing to 33 s.", "r²SCAN+SOC single point with band energies (10 atoms, 40 k-points, with a search for the band edges): 2.4 min on 16 vCPUs (AMD EPYC).", "Together these used 63 vCPU-minutes.", "Of these, the runs added for a study of the band edges with spin–orbit coupling used 42 vCPU-minutes."]}}